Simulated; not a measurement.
{"formula": "LaMgAg2Al2", "space_group": "P-3m1", "property": "electric field gradients and quadrupole couplings", "method": {"name": "r²SCAN", "program": "dft", "known_error": "In our tests on 74 crystals, 83 quadrupole couplings of various elements lay typically 10% from the measured ones, and within 25% four times in five, though small ones can be far off."}, "notes": ["The gradients are for atoms at rest. Vzz is the tensor's principal value of largest size. A coupling is the size of eQVzz/h, for the isotope's tabulated quadrupole moment Q (Stone, IAEA, INDC(NDS)-0833, 2021)."], "caution": "Some of these results are doubtful; see the notes after them.", "values": {"sites": {"La": {"Vzz_1e21_V_per_m2": -3.21, "asymmetry": 0.0, "isotope": "139La", "quadrupole_coupling_size_MHz": 16.0, "highest_NQR_line_MHz": 3.43}, "Mg": {"Vzz_1e21_V_per_m2": -0.15, "asymmetry": 0.0, "isotope": "25Mg", "quadrupole_coupling_size_MHz": 0.743, "highest_NQR_line_MHz": 0.223}, "Ag": {"Vzz_1e21_V_per_m2": 2.49, "asymmetry": 0.0}, "Al": {"Vzz_1e21_V_per_m2": 1.32, "asymmetry": 0.0, "Vzz_axis": "along c (towards a neighbouring Ag)", "isotope": "27Al", "quadrupole_coupling_size_MHz": 4.68, "highest_NQR_line_MHz": 1.4}}}, "structure": {"cell": {"a": 4.507, "c": 7.361}, "sites": [["La", "1a", 0, 0, 0], ["Mg", "1b", 0, 0, 0.5], ["Ag", "2d", "1/3", "2/3", 0.3181], ["Al", "2d", "1/3", "2/3", 0.71]], "relaxed_in": "r²SCAN", "starting_structure": "a calculated one from the Alexandria database"}, "ground_state": {"method": "r²SCAN", "program": "dft", "energy_above_hull_meV_per_atom": 69, "magnetic_order": "none"}, "notes_on_the_results": {"notes": ["By Löwdin's projections, Al's p orbital along the axis of Vzz holds 0.90 electrons, and the two across it 0.96 each on average. These counts move charge from anions to cations, so they compare only between sites with like neighbours, and to about 0.03 electron. In our tests an imbalance of under 0.2 electron followed the gradient poorly.", "At La, Mg and Ag, a coarser mesh of k-points may change the gradient by up to a quarter, or by 0.04 × 10²¹ V/m² where it is small."]}, "run_times": {"this_property": ["r²SCAN single point with electric field gradients (6 atoms, 3,564 k-points): 23 s on 16 vCPUs (Intel Xeon).", "r²SCAN single point with electric field gradients (6 atoms, 1,728 k-points): 18 s on 4 vCPUs (AMD EPYC).", "r²SCAN single point (6 atoms, 847 k-points): 15 s on 4 vCPUs (AMD EPYC).", "Together these used 8.3 vCPU-minutes."]}}